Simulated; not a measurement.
{"formula": "MoFeAl2", "space_group": "P4/mmm", "property": "magnetic ground state among collinear orders", "method": {"name": "r²SCAN", "program": "dft", "known_error": "On metals of V to Ni other than oxides and halides in our tests, it told rightly whether a magnet has a net moment or is an antiferromagnet in 82 of 96, made strong magnets' net moments 14% too large on average, and gave moments to 13 of 22 that have no magnetic order. Its competing phases and elements may have used any of our builds. Put on one zero, their energies agreed within 0.13 meV per atom in nine of ten, but about one magnetic run in fifty ended in another state."}, "notes": ["The moments are spins alone, and a site's is that within a sphere whose radius is about 0.4 of its atom's shortest bond.", "r²SCAN puts the magnetic metals Cr, Fe and Co too low in energy beside many of their compounds, so one that has been made can seem unstable, most of all where that element is among its competing phases.", "Plain r²SCAN's moments in the antiferromagnetic metals that we tested were about right where the measured ones are large, but 1 to 2 μB too high where those are about 2 μB or less. Plain r²SCAN also gives moments, small or large, to many metals that have no magnetic order."], "caution": "Some of these results are doubtful; see the notes after them.", "structure": {"cell": {"a": 2.725, "c": 7.495}, "sites": [["Mo", "1a", 0, 0, 0], ["Fe", "1b", 0, 0, 0.5], ["Al", "2h", 0.5, 0.5, 0.273]], "relaxed_in": "r²SCAN", "starting_structure": "a calculated one from the Alexandria database"}, "values": {"magnetic_order": "antiferromagnetic", "kind_of_order_is_decided_in_this_method": true, "net_moment_μB_per_formula_unit": 0.0, "site_moments_μB": {"Mo": [0.44, -0.44], "Fe": [2.25, -2.25]}, "list_of_orders": [{"order": "the ground state's order (spins opposed in all of the Fe–Fe pairs at 2.73 Å and none at 7.41 Å)", "energy_meV_per_magnetic_atom": -24}, {"order": "parallel spins", "energy_meV_per_magnetic_atom": 0}, {"order": "spins opposed in none of the Fe–Fe pairs at 2.73 Å and all at 7.41 Å", "energy_meV_per_magnetic_atom": 10.9}, {"order": "spins opposed in half of the Fe–Fe pairs at 2.73 Å and all at 7.41 Å", "energy_meV_per_magnetic_atom": 62}]}, "ground_state": {"method": "r²SCAN", "program": "dft", "energy_above_hull_meV_per_atom": 135}, "notes_on_the_results": {"notes": ["By their coarse meshes of k-points, the list's energies can be several meV off.", "Spins are opposed in all of the Fe–Fe pairs at 2.73 Å and in none at 3.85 Å. The spins form alternating (110) layers, 1.9 Å apart.", "This is the lowest state found from 21 collinear starts. The list's distances and energies, per Fe, are from rougher runs with fewer k-points, on one structure close to the final one. With the two compared states relaxed and with the full k-points, this state lies 38 meV per Fe below parallel spins. The list leaves out further states, from +101 up."]}}